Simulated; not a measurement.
{"formula": "NbMoPd4", "space_group": "Pmmm", "property": "optical response and colour of a metal", "method": {"name": "r²SCAN", "program": "dft", "known_error": "In our tests on 21 metals, its reflectance near 633 nm missed the measured one by 4 percentage points in the median, but by 19 to 28 in copper, TiN and AuAl₂, and in an earlier test by 38 in VN."}, "notes": ["The spectrum is that of independent particles, without local fields or spin–orbit coupling. The free electrons' damping isn't calculated, but taken as 0.1 eV. The transitions between bands are smeared by 0.1 eV, and their lifetimes, which would smooth peaks and dips, are left out.", "A reflectance is a flat surface's at normal incidence, and the colour is that of its mirror reflection in daylight. They and ε are means over polarisations. The film is free-standing and has that mean ε, and the sunlight is AM1.5G. The sphere is far smaller than the wavelength, and a value for a range is a mean over photon energy. The dip is the lowest clear local minimum from 390 to 750 nm, and its place is only rough.", "The lowest plasmon is taken as the first energy at which ε₁ rises through zero with an ε₂ under 2, or under 5 if that zero is sharp. The strongest peak of energy loss can lie far higher. Over 8 eV ε₁ often grazes zero, so the plasmon can be many eV wide, and another zero could have counted. Its energy hasn't been tested against measurement."], "values": {"unscreened_plasma_energy_of_free_electrons_eV": 5.59, "least_unscreened_plasma_energy_over_polarisations_eV": 3.96, "polarisation_of_plasmon_and_onset": "along a", "lowest_plasmon_eV": 10.54, "interband_onset_eV": null, "reflectance_percent": {"450 nm": 57, "550 nm": 56, "633 nm": 58, "650 nm": 58}, "permittivity_at_633_nm": {"ε1": 2.3, "ε2": 27}, "dip_in_reflectance": {"wavelength_nm": 480, "reflectance_percent": 56}, "interband_ε2": {"0.5 eV": 50, "0.75 eV": 42, "1 eV": 32, "1.25 eV": 37, "1.5 eV": 31, "2 eV": 27, "3 eV": 31, "5 eV": 8.1}, "colour_CIELAB": {"L*": 80, "a*": 2, "b*": -1, "C*": 2}, "sunlight_absorbed_by_an_opaque_piece_percent": 37, "daylight_through_a_10_nm_film_percent": 17, "width_of_hyperbolic_range_eV": 0.0, "absorption_of_a_small_sphere_in_water_um2_per_um3": {"400 to 700 nm": 9.1, "700 to 1350 nm": 3.9}, "mean_interband_ε2_from_800_to_2500_nm": 37}, "structure": {"cell": {"a": 2.778, "b": 3.943, "c": 8.312}, "sites": [["Nb", "1a", 0, 0, 0], ["Mo", "1h", 0.5, 0.5, 0.5], ["Pd", "2q", 0, 0, 0.337], ["Pd", "2t", 0.5, 0.5, 0.1688]], "relaxed_in": "r²SCAN", "starting_structure": "a calculated one from the Open Quantum Materials Database"}, "ground_state": {"method": "r²SCAN", "program": "dft", "energy_above_hull_meV_per_atom": 68, "magnetic_order": "none"}, "notes_on_the_results": {"notes": ["The free electrons' plasma energy is 5.59 eV (6.9 along a, 5.5 along b and 4.0 along c). The plasmon is given for light polarised along a, where the crystal conducts best. With the transitions between bands, the lowest plasmon lies at 10.54 eV, where that polarisation's ε₁ rises through zero and ε₂, with the free electrons' part, is 1.9.", "Up to 8 eV, the mean ε₂ of the transitions between bands has a local peak of 31 at 3.0 eV. For light polarised along a, the ε₂ of the transitions between bands is already over 1 at 0.3 eV, the lowest energy that is looked at, so no onset is given. A clear window, in which it stays under 1 just above the plasmon, is looked for only where the plasmon lies under 5 eV.", "At 633 nm, by axis, ε is −7.0 + 26i along a, 3.0 + 22i along b and 11 + 34i along c. Depending on the polarisation, it reflects 63% along a, 53% along b and 58% along c, a contrast of 10 points.", "The absorption of a small sphere of it in water has no strong, clear peak between 0.5 and 5 eV, but rises to 57 μm² per μm³ by 5 eV. The sphere's plasmon needs ε₁ near −3.5 and a small ε₂.", "From 0.71 eV to 3.04 eV, ε₁ is negative for one polarisation and positive for another. But to count as hyperbolic it has to be larger in size than ε₂ in both, and no such range is 0.05 eV wide. Within that stretch it comes nearest at 0.97 eV, where ε is −27 + 43i along a, −17 + 36i along b and 16 + 26i along c."]}, "run_times": {"this_property": ["r²SCAN single point with independent-particle optics (6 atoms, 640 k-points, 320-point k-mesh for the optics, 111 bands, k·p interpolation between the k-points): 2.2 min on 4 vCPUs (Intel Xeon)."]}}